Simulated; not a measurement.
{"step": "MoO2Br2* → MoOBr2* + O*", "covered_by": "CH3*, 10 in the cell, or 7.4 a nm²", "face": "Mo₃Si(110)", "about": "Part of a network of reactions for the thermal atomic layer deposition of Mo3Si on itself. The slab was cut from the crystal at rev-vdW-DF2's lattice (a = 4.891 Å), and is 6.7 Å thick, with its lowest 44% of atoms held and Si outermost. In rev-vdW-DF2 it had the lowest surface energy of 15 endings of 5 low-index faces that aren't polar, each in its smallest cell, at chemical potentials midway between those of the film's equilibria with its two neighbouring solids. In rev-vdW-DF2's tests of this slab with Cl, CO and an adatom, a finer k-mesh than the energies' moved an energy of adsorption by up to 0.008 eV (0.5%), a wider cell (where the site was the same) by 0.005 eV (0.3%), and more held layers by 0.05 eV (3.1%), where the percentages are of those energies' mean size.", "method": "Plane-wave PAW DFT in our DFT code. rev-vdW-DF2 made the structures and vibrations, from starts that learned potentials proposed, and r²SCAN+rVV10, optB88-vdW and RPBE are single points on those structures. optB88-vdW is close kin to rev-vdW-DF2, so their agreement shows little. RPBE has no dispersion, so it binds large fragments too weakly, to the slab and to each other. A star marks what is adsorbed. Energies are electronic, with no zero-point energy unless they say so. PET-MAD ran with D3 dispersion. The slab is Mo48Si24, with its lowest 32 atoms held, in a cell of 1.35 nm² by 22.5 Å, with a dipole correction. Its k-mesh is 2×2 shifted for structures and 3×3 shifted for energies, which are extrapolated from a Gaussian smearing of 0.2 eV. Each energy had a search for lower electronic states. rev-vdW-DF2's also tested for a magnet, and the other methods have spin only where it found one. In a bond or a structure the slab's atoms are marked (s) and the layer's (l), and z is from the slab's highest atom under the layer alone. Atoms count as bonded within 1.22 times the sum of their covalent radii plus 0.1 Å, and hollows of different stacking aren't told apart. Wavenumbers are with the slab held still, so by the reduced mass the stretch of a bond to one of its atoms is too low, by up to about half where that atom is much the lighter. The layer is held still too, so the stretch of a heavy atom's bond to one of its light atoms can be several times too low. The layer's copies are spectators, and whatever the equation names is added to them. Every structure has that same count, which stay whole on the slab but are arranged anew, and its energy is taken against the layer alone, as its own search arranged it, which needn't be the lowest way. What is added can squeeze the spectators into the rest of a small cell, which can cost more than on a wide face at this coverage. Only a metal atom that is added, bare or in a complex, may bond to spectators, and not if one of its ligands is their like. Any other bond to one counts as another species, and so as another step. Whether such a layer would form, or last at a process's temperature, isn't tested here. Each reactant and product is at its lowest found, in a cell of its own with the whole layer. But MoO2Br2* was sought by landing the free molecule, so a lower form may lie behind a barrier. A path may pass through such a form, and the values still count from the given one.", "the_layer_alone_in_rev-vdW-DF2": {"copies_by_their_bonds": {"C to 1 Si": 8, "C to 1 Mo": 2}}, "search": "The learned potential PET-MAD began 18 scans and 40 guesses with the bonds half made, tried tops in 112 further arrangements of the spectators, and refined the lowest. DFT tried 2 of its lowest paths, and a lower one may exist. Moves between sites, of the spectators too, are taken to be faster than the step.", "known_errors": ["Against 15 barriers of small molecules on Ru, Rh, Ir and NiAl, derived from measurements (three are those of functionals that match molecular beams, one of them RPBE), the mean absolute error was 0.41 eV (46% of the mean size) in rev-vdW-DF2, 0.50 (55%) in r²SCAN+rVV10, 0.35 (39%) in optB88-vdW and 0.16 (18%) in RPBE. On average rev-vdW-DF2 put the 7 from the gas 0.56 eV (77%) too low, the 5 splittings on the surface 0.29 eV (31%) too low and the 3 recombinations 0.28 eV (22%) too high. In rev-vdW-DF2, 29 differences between them of over 0.2 eV (0.87 on average) were 58% off, and 86% had the right sign. So rev-vdW-DF2 missed our pass mark (0.2 eV and 25%, with differences under 50% off and 85% right in sign). RPBE met it. Trends between faces are barely tested. No measured case had a halogen, a precursor or a large ligand, or was on Mo or a silicide.", "In all 26 whole reactions that were checked against tabulated enthalpies (of metal halides, carbonyls and RuO₄), all four methods put the way from the gaseous precursor to the film too far uphill, by a mean 1.6 to 1.9 eV a molecule (47% to 57% of the mean size). Their spread doesn't show this error, and how it's shared among the steps is unknown.", "That check is of clean faces. Among spectators only two values were checked, water's binding among O on Ru and CO's barrier to burning among O on Rh (with 0.44 of a layer, against the measured 0.5), and the mean absolute error was 0.18 eV (20% of the mean size) in rev-vdW-DF2, 0.33 (37%) in r²SCAN+rVV10, 0.18 (21%) in optB88-vdW and 0.27 (30%) in RPBE. These are too few for a pass.", "A lower arrangement may exist. A fragment that is no step's reactant has seldom had such a start.", "Of 161 random states and tops on covered faces, a search twice as long from another seed found one lower by over 0.1 eV for 29 (18%), by 1.12 eV at most, and only a higher one for 25. It found one for 1 of the 2 that had none.", "In 14 random cases with no spin in the narrower cells, VASP's r²SCAN+rVV10 gave the saddles' heights over their two ends within 0.008 eV of this program's on average (1.0% of their mean size), and 0.04 eV at worst."], "outcome": "The top is a saddle that was converged on DFT's forces, with a negative curvature along its mode. DFT relaxations from its two sides gave the structures before and after it. Those could stop at 0.05 eV/Å, so either may be a shelf and no true minimum.", "top_above_the_reactants_eV": {"covered": {"rev-vdW-DF2": 0.55, "r²SCAN+rVV10": 0.58, "optB88-vdW": 0.56, "RPBE": 0.66, "range": "0.11 eV, 19% of their mean size (0.03 eV without RPBE)"}, "clean": {"rev-vdW-DF2": 0.77, "r²SCAN+rVV10": 0.82, "optB88-vdW": 0.76, "RPBE": 0.71}}, "top_above_the_free_molecule_eV": {"covered": {"rev-vdW-DF2": -0.55, "r²SCAN+rVV10": -0.92, "optB88-vdW": -0.49, "RPBE": 2.48, "range": "3.40 eV, 306% of their mean size (0.43 eV without RPBE)", "signs": "differ, but only by RPBE's"}, "clean": {"rev-vdW-DF2": -2.61, "r²SCAN+rVV10": -2.8, "optB88-vdW": -2.59, "RPBE": -0.62}}, "rise_of_the_top_from_the_clean_face_eV": {"rev-vdW-DF2": 2.06, "r²SCAN+rVV10": 1.88, "optB88-vdW": 2.09, "RPBE": 3.1, "range": "1.22 eV, 53% of their mean size (0.21 eV without RPBE)", "signs": "agree"}, "entrance": "PET-MAD pressed the molecule through the layer onto the slab and lifted it off in several ways, and DFT relaxed only the highest point of the lowest one or two, with the height of its centre held and springs that keep its bonds from stretching far, which can raise it. A point whose layer then moved by over 0.8 Å is passed over, so the easiest way in may be lower. It lay 5.7 Å from the slab, and at -0.31 eV against the free molecule in rev-vdW-DF2. So no clear barrier over the gas was seen, but the potential may hide one further in. The layer moved by up to 0.3 Å in that relaxation, so a point further in may lie higher.", "rates": {"about": "By transition-state theory, at kT/h over the highest in free energy of the top and the two sides, with no tunnelling, diffusion or count of equivalent paths. Where two fragments meet, a constant is per site, and is to be multiplied by both coverages. The adsorbate's atoms vibrate harmonically on a rigid slab, with imaginary modes and those under 50 cm⁻¹ raised to that, which understates the entropy of what is loosely bound. They leave out the layer's own vibrations and the entropy of its arrangements. The products apart have no energy here, so no rise to them is counted.", "°C": [200, 300, 400], "forward": {"rev-vdW-DF2_zero_point_change_to_the_top_eV": -0.02, "rev-vdW-DF2_prefactor_over_the_top_at_300_°C_per_s": "6.1e+12", "log10_rate_constant_per_s": {"rev-vdW-DF2": [7.2, 8.2, 8.9], "r²SCAN+rVV10": [6.8, 7.9, 8.6], "optB88-vdW": [7.1, 8.1, 8.8], "RPBE": [5.9, 7.1, 8.0], "range": [1.3, 1.1, 0.9], "range_without_RPBE": [0.4, 0.3, 0.3]}}, "from_the_gas": {"about": "Of an ideal gas that is trapped at every collision, and then either leaves or takes this step, on 15 sites a nm². It assumes a free way to where the path begins, which may be a ready hole in the layer, so the real chance may be orders of magnitude lower.", "collisions_per_site_and_s_at_10_Pa": [4800.0, 4300.0, 4000.0], "log10_chance_per_collision_if_the_way_in_is_free": {"rev-vdW-DF2": [-1.1, -1.9, -2.5], "r²SCAN+rVV10": [0.0, 0.0, -0.2], "optB88-vdW": [-1.7, -2.5, -3.0], "RPBE": [-33.4, -28.6, -25.2], "range": [33.4, 28.6, 25.0], "range_without_RPBE": [1.7, 2.5, 2.8]}}}, "in_rev-vdW-DF2": {"apart": {"MoO2Br2*": "Mo to 4 Mo and 2 Si; Br to 1 Mo; O to 1 Mo and 1 Si; O to 2 Mo and 1 Si; Mo to a spectator's C"}, "along_the_path": {"before": {"eV_against_the_top_on_the_structures_mesh": -0.27, "parting_Mo1–O4_Å": 2.06, "bonded": "Mo to 4 Mo and 2 Si; Br to 1 Mo; O to 1 Mo and 1 Si; O to 2 Mo and 1 Si"}, "top": {"eV_against_the_top_on_the_structures_mesh": 0.0, "parting_Mo1–O4_Å": 2.6, "bonded": "Mo to 4 Mo and 2 Si; Br to 1 Mo; O to 1 Mo and 1 Si; O to 2 Mo and 1 Si"}, "after": {"eV_against_the_top_on_the_structures_mesh": -0.14, "parting_Mo1–O4_Å": 3.0, "bonded": "Mo to 4 Mo and 2 Si; Br to 1 Mo; O to 2 Mo and 1 Si (×2)"}}, "at_the_top": {"bonds_to_the_slab_Å": {"Mo1–Si(s)": [2.4, 2.6], "Mo1–Mo(s)": [2.61, 2.9, 3.01, 3.3], "Br3–Mo(s)": [2.62], "O4–Si(s)": [1.71], "O4–Mo(s)": [2.01], "O5–Si(s)": [1.78], "O5–Mo(s)": [2.14, 2.17]}, "own_bonds_Å": {"Mo1–Br2": 2.56, "Mo1–Br3": 2.63, "Mo1–O5": 2.11}, "bader_charge_e": -2.9, "bader_charges_e": {"Mo1": 0.74, "Br2": -0.52, "Br3": -0.46, "O4": -1.32, "O5": -1.35}, "work_function_eV": {"the_layer_alone": 4.2, "with_it": 4.64}, "wavenumbers_cm-1": "79i 63 78 89 123 133 159 194 199 235 352 410 493 560 568", "to_the_nearest_spectators_Å": ["O4–C(l) 2.71", "O4–C(l) 2.80", "Br2–H(l) 2.80"], "structure_Å": "Mo1 0.00 0.00 0.75; Br2 -0.13 -0.67 3.22; Br3 -0.36 2.36 1.84; O4 -2.00 -1.66 0.77; O5 0.93 -1.83 0.27; Mo(s) -0.50 0.44 -1.77; Mo(s) 1.56 -1.00 -1.63; Mo(s) -0.09 2.96 -0.69; Mo(s) -0.88 -2.30 -0.78; Si(s) 1.91 1.20 -0.05; Si(s) -2.49 -0.19 0.04; Si(s) 1.43 -3.53 0.42; C(l) -4.30 -2.84 1.58; C(l) -3.63 0.51 1.45; H(l) 0.52 -3.35 2.73"}}, "notes": ["In RPBE the reactant lies above the free molecule at this structure, so barriers and rates from that state mean little there."], "doubts": ["Some of these results are doubtful; see the notes after them."], "notes_on_the_results": {"doubts": ["MoO2Br2*, with the layer, moves an atom of the slab by about 0.79 Å, so it doesn't simply lie on the face as that was cut.", "On PET-MAD 17 of 112 starts of MoO2Br2* on the clean face broke up, so it may split as it lands. Its state is only the lowest that stayed whole."]}, "run_times": ["a search for a fragment's layers with the learned potential PET-MAD (168 atoms): 8,028 s on 16 vCPUs (AMD EPYC).", "anneals by molecular dynamics, and relaxations with a learned potential, and not DFT (112 atoms): 88 s on one shared H100.", "relaxations with a learned potential, and not DFT (112 atoms): 1 s on one shared H100.", "rev-vdW-DF2 relaxation of a slab in our DFT code, 5 runs (112 atoms): 105 to 276 s each on 16 vCPUs (AMD EPYC, Intel Xeon).", "rev-vdW-DF2 single point on a slab in our DFT code, with a search for lower electronic states, 3 runs (112 to 117 atoms): 39 to 829 s each on 16 vCPUs (AMD EPYC, Intel Xeon).", "a search for a fragment's poses with the learned potential PET-MAD (77 atoms): 1,383 s on 16 vCPUs (AMD EPYC).", "a search for a step's saddles with the learned potential PET-MAD, 2 runs (77 to 117 atoms): 797 to 2,462 s each on 16 vCPUs (AMD EPYC).", "a search for a fragment's poses among spectators with the learned potential PET-MAD (117 atoms): 1,857 s on 16 vCPUs (Intel Xeon).", "rev-vdW-DF2 search for a saddle and its ends in our DFT code, with the learned potential PET-MAD choosing the steps (117 atoms): 1,464 s on 16 vCPUs (Intel Xeon).", "r²SCAN+rVV10 single point on a slab in our DFT code, with a search for lower electronic states, 2 runs (112 to 117 atoms): 177 to 313 s each on 16 vCPUs (AMD EPYC, Intel Xeon).", "optB88-vdW single point on a slab in our DFT code, with a search for lower electronic states, 2 runs (112 to 117 atoms): 81 to 100 s each on 16 vCPUs (AMD EPYC, Intel Xeon).", "RPBE single point on a slab in our DFT code, with a search for lower electronic states, 2 runs (112 to 117 atoms): 65 to 104 s each on 16 vCPUs (AMD EPYC, Intel Xeon).", "rev-vdW-DF2 force constants of an adsorbate by finite differences in our DFT code (117 atoms): 658 s on 16 vCPUs (Intel Xeon)."]}